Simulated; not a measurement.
{"formula": "KV2SbO8", "space_group": "Pnma", "property": "elastic stiffness", "method": {"name": "r²SCAN, from the stresses under strains of about 1% with the atoms relaxed, at 0 K", "program": "dft", "known_error": "In our tests of r²SCAN on semiconductors and insulators without moments, the bulk modulus was typically 6% from the measured one (167 crystals), and the shear modulus 4%, mostly too high (57)."}, "notes": ["The constants are the independent ones, in Voigt's notation, with x along a and y in the plane of a and b.", "The first three moduli are a polycrystal's, as Hill's means of Reuss's and Voigt's bounds, and they give the sound speeds and the Debye temperature. The hydrostatic bulk modulus is a single crystal's, in the limit of zero pressure. The minimum conductivity is Cahill's estimate of what vibrations alone would carry in the same solid fully disordered, at high temperature, and isn't the crystal's.", "An elastically stable crystal can still have unstable vibrations.", "The values leave out spin–orbit coupling.", "The remaining notes are on the crystal's structure and ground state.", "In a chromate or an alkali metal's vanadate, the gap in r²SCAN can be too wide, as four were by 15 to 23% in our tests."], "caution": "Some of these results are doubtful; see the notes after them.", "structure": {"cell": {"a": 14.799, "b": 5.548, "c": 8.6}, "sites": [["K", "4c", 0.118, 0.25, 0.0554], ["V", "4c", 0.2155, 0.25, 0.4845], ["V", "4c", 0.4753, 0.25, 0.791], ["Sb", "4c", 0.3792, 0.25, 0.1793], ["O", "4c", 0.1329, 0.25, 0.3653], ["O", "4c", 0.3175, 0.25, 0.3816], ["O", "4c", 0.3863, 0.25, 0.6849], ["O", "4c", 0.45, 0.25, 0.9861], ["O", "8d", 0.04, 0.5023, 0.7672], ["O", "8d", 0.2072, 0.5087, 0.6011]], "relaxed_in": "r²SCAN", "starting_structure": "a measured one from the Crystallography Open Database"}, "values": {"bulk_modulus_GPa": 36.8, "shear_modulus_GPa": 26.1, "young_modulus_GPa": 63.4, "poisson_ratio": 0.21, "elastically_stable": true, "elastic_constants_GPa": {"C11": 46.4, "C12": 25.8, "C13": 10.7, "C22": 148, "C23": 18.9, "C33": 68.5, "C44": 10.2, "C55": 38.7, "C66": 33.4}, "density_g_per_cm3": 3.68, "hydrostatic_bulk_modulus_GPa": 32.1, "bulk_modulus_bounds_GPa": [32.1, 41.5], "shear_modulus_bounds_GPa": [22.0, 30.3], "universal_anisotropy_index": 2.2, "bulk_over_shear_modulus": 1.41, "young_moduli_along_x_y_z_GPa": [41.1, 131, 64.8], "linear_compressibilities_along_x_y_z_per_TPa": [17.7, 2.24, 11.2], "longitudinal_sound_speed_km_per_s": 4.42, "transverse_sound_speed_km_per_s": 2.67, "mean_sound_speed_km_per_s": 2.95, "debye_temperature_K": 358, "minimum_lattice_thermal_conductivity_W_per_m_K": 0.9}, "ground_state": {"method": "r²SCAN", "program": "dft", "energy_above_hull_meV_per_atom": 0, "magnetic_order": "none"}, "notes_on_the_results": {"notes": ["The crystal is so anisotropic that its polycrystal's shear modulus, and what follows from that, is only a rough guide."]}, "run_times": {"this_property": ["r²SCAN relaxation in a fixed cell for the elastic constants, 7 runs (48 atoms, 24 k-points): from 39 s (6 steps) to 1.8 min (7 steps) on 16 vCPUs (Intel Xeon), summing to 6.5 min."]}}